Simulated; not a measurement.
{"subject": "A step of wet etching: the Si–O bond of Si(OH)₃–OSiH₃, attacked in water by H₂F₃⁻, with 3 further water molecules", "context": "The cluster is a free molecule that stands for one site of SiO₂, with no lattice to hold it. The etchant is met in concentrated HF. Clusters and etchants are crossed systematically, so this needn't be a workable etch, and one step's rate isn't a film's etch rate.", "cluster_smiles": "O[Si:1](O)(O)[O:2][SiH3]", "etchant_smiles": "[F-:3].F.F", "numbered_atoms": "1 is the centre, 2 leaves it, and 3 or an atom like it attacks. Protons on N, O, S and halogens are free to move, so the names are of the starting forms.", "total_charge": -1, "method": {"search": "A learned potential (OrbMol-v2), with a correction for the solvent that we fitted to DFT, searched at random for the complexes, intermediates and saddles, with protons passing directly or by way of the other molecules. It kept only paths on which the named etchant breaks the named bond, though a water may bind the centre too, and which leave the cluster's other bonds whole. So an attack by another of the molecules, on another bond or on a capping group may be faster. Most of that search ran on a quicker network that we taught to copy the potential, which then refined the lowest. All structures are closed shells, so no path by way of radicals, or of the solid's own electrons and holes, was searched.", "structures_and_vibrations": "B3LYP-D4 in PySCF, in a C-PCM continuum of water with SMD's radii (but at least 2 Å for metals), then converged the lowest candidates, followed each saddle downhill to both its ends by relaxations in short steps, and gave the vibrations, by differences of its forces. Its basis is def2-SVP on H to F, and def2-TZVP on heavier atoms without the main groups' f functions, with diffuse functions on N, chalcogens and halogens. Every structure, vibration and energy here is from DFT or beyond. ", "energies": "Final energies are single points by PySCF, in the def2-TZVPD basis with density fitting, in SMD's continuum of water at 25 °C, with SMD18's radii for Br and I and at least 2 Å for each metal. Elements past Kr have def2's scalar-relativistic core potentials, and there is no other relativity, no spin–orbit coupling and no counterpoise correction. The second continuum is C-PCM, with 1.2 times the van der Waals radii (1.32 Å for H, and at least 2.4 Å for metals) and no surface tensions. The values in a vacuum are on the same structures. There most ions with two or more negative charges don't bind their last electrons, which only the basis holds in. CCSD(T) is a composite estimate of its basis limit in a vacuum, with ωB97M-V's solvation energy added: Hartree–Fock in quadruple zeta, MP2's correlation extrapolated from triple and quadruple zeta (both by PySCF), and Psi4's DLPNO-CCSD(T) less its local MP2 in triple zeta, with its normal cut-offs, but for a tight one on pairs and looser ones on triples. The bases are jun-cc-pV(n+d)Z for H, B to F and Al to Cl, cc-pwCVnZ for the d block, and aug-cc-pwCVnZ less its highest diffuse shell for the heavier p block, with core potentials from Cu on. The d block's outer cores and the heavier p block's d shells are correlated, and other cores are frozen. On 14 small reactions of ours, the local approximation was 0.014 eV (0.6% of their mean size) from canonical CCSD(T) on average, and at most 0.04 eV (3%), and bound every complex a little too weakly.", "charges_and_bond_orders": "Charges, Wiberg's bond orders (both in intrinsic atomic orbitals) and frontier levels are ωB97M-V's in SMD. Atoms are numbered by their lines in that point's own structure, and angles are in degrees.", "free_energies": "A free energy adds to each method's energy the zero-point and thermal terms of a rigid rotor and harmonic oscillator, with Grimme's free-rotor entropy for soft modes, at 1 mol/L. Each state is the lowest arrangement that was found for it, with no symmetry number or entropy of conformers, so values are for one bond. Changes of conformer and of hydrogen bonds, the moves of protons away from an intermediate's centre or within the reactants' and products' complexes, and a metal's uptake of water are all taken to be fast.", "barriers_and_rates": "The barrier is the largest rise in free energy along the path, from the separate reactants, their complex, or any intermediate that is reached before that rise's top. B3LYP-D4, with estimated thermal terms, judges which minima off the path are so reached. But where such a minimum seemed deep enough to raise the barrier, and its way in lay within about 30 kJ/mol of that top, ωB97M-V at 25 °C settles it for all methods. Every method's barrier is along the path that is lowest by ωB97M-V, which needn't be its own lowest. Rates are Eyring's, with no tunnelling or recrossing. The continuum is that of pure water at 25 °C at every temperature, which is a rough stand-in for a hot or concentrated bath, and its own entropy is counted in the energy. Bringing molecules together costs a gas's entropy here, so a barrier from the separate reactants probably grows too fast with temperature, by roughly 15 kJ/mol in 100 K, and these rates give no reliable activation energy."}, "known_errors": "These calculations missed their check against measurements, in every method. On 31 measured rates of molecules in water, ωB97M-V's barriers are 13 kJ/mol (17%) off on average, which is over a hundredfold in rate. It orders 49 of 53 clearly different pairs of molecules' rates rightly, but its differences are about as far off as the measured ones are large. Against 19 etch rates of Si, Ge and their compounds, each taken as one site's barrier, it's 27 kJ/mol (30%) off, and orders only 16 of 21 clear pairs rightly, so it doesn't predict selectivities. Its 22 activation energies are 30 kJ/mol (51%) too low on average. No molecule tested an oxidation, fluoride's attack on Si, or any bond of Si or Ge but Si–O, and nothing tested HfO₂, ZrO₂, a low-k film or any III–V compound but AlN. For Si–O bonds, ωB97M-V's barriers are 13 kJ/mol (19%) too high on average for four methylsiloxanes with H₃O⁺ and OH⁻, but 30 (30%) too low against six etch rates of silica. In our own tests, three new searches in place of the one, with an earlier and less thorough way of following them up, moved 102 barriers by 4 kJ/mol (6%) on average, 13 of them by over 10, and by at most 26. Converging and vibrating the structures again in a triple-zeta basis on every atom moved 21 smaller cases' barriers by 1.2 kJ/mol (1.4%) on average, and by at most 4. The forces leave out the grid's response. Adding it, on a finer grid, moved 34 structures' free energies by 0.3 kJ/mol on average (0.4% of a typical barrier), and by at most 3.", "separate_reactants": {"about": "The zero of every level is the cluster alone at 1 mol/L, and the etchant together with its waters at 1 mol/L, each in the continuum.", "cluster": {"centre": "Si2", "centre's_charge": 1.97, "centre's_neighbours": [{"atoms": "Si2–O5", "group": "O(Si), which leaves", "length_ang": 1.618, "bond_order": 0.72, "charge": -1.03, "hydrogen_bonds_accepted": 0}, {"atoms": "Si2–O1", "group": "OH", "length_ang": 1.633, "bond_order": 0.75, "charge": -0.91, "hydrogen_bonds_accepted": 0, "angle_from_the_leaving_atom": 112}, {"atoms": "Si2–O3", "group": "OH", "length_ang": 1.638, "bond_order": 0.75, "charge": -0.92, "hydrogen_bonds_accepted": 0, "angle_from_the_leaving_atom": 105}, {"atoms": "Si2–O4", "group": "OH", "length_ang": 1.633, "bond_order": 0.75, "charge": -0.91, "hydrogen_bonds_accepted": 0, "angle_from_the_leaving_atom": 112}], "highest_filled_eV": -11.136, "lowest_empty_eV": 0.59}, "etchant_with_its_waters": {"molecules": "HF₂⁻ + HF + 3 H₂O", "highest_filled_eV": -11.493}}, "mechanism": "associative: the centre takes a new group, and the bond breaks afterwards", "lowest_path_found": [{"point": "the reactants' complex", "molecules": "Si₂H₆O₄ + HF₂⁻ + F⁻ + H₃O⁺ + 2 H₂O", "free_energy_at_25_C_kJ_per_mol": {"ωB97M-V": 11.3, "PBE0-D3(BJ)": 5.9, "r²SCAN-D4": -4.5, "LC-ωPBE-D3(BJ)": 15.7, "ωB97M-V in C-PCM": 18.9}, "energy_without_thermal_terms_by_ωB97M-V_kJ_per_mol": -63.9, "centre": "Si2", "centre's_charge": 1.94, "centre's_neighbours": [{"atoms": "Si2–O5", "group": "O(Si), which leaves", "length_ang": 1.624, "bond_order": 0.72, "charge": -1.02, "hydrogen_bonds_accepted": 0}, {"atoms": "Si2–O1", "group": "OH", "length_ang": 1.629, "bond_order": 0.77, "charge": -0.95, "hydrogen_bonds_accepted": 0, "angle_from_the_leaving_atom": 107}, {"atoms": "Si2–O3", "group": "OH", "length_ang": 1.629, "bond_order": 0.78, "charge": -0.94, "hydrogen_bonds_accepted": 0, "angle_from_the_leaving_atom": 108}, {"atoms": "Si2–O4", "group": "OH", "length_ang": 1.649, "bond_order": 0.71, "charge": -0.91, "hydrogen_bonds_accepted": 1, "angle_from_the_leaving_atom": 109}]}, {"point": "saddle 1", "what": "Between the two ends of its descents, Si2–F7 forms and H15 moves from F9 to O4.", "unstable_mode_per_cm": "154i", "that_mode_mostly_changes": ["Si2–F7"], "free_energy_at_25_C_kJ_per_mol": {"ωB97M-V": 45.7, "PBE0-D3(BJ)": 54.1, "r²SCAN-D4": 45.1, "LC-ωPBE-D3(BJ)": 55.8, "ωB97M-V in C-PCM": 48.2}, "energy_without_thermal_terms_by_ωB97M-V_kJ_per_mol": -25.0, "centre": "Si2", "centre's_charge": 1.92, "centre's_neighbours": [{"atoms": "Si2–O5", "group": "O(Si), which leaves", "length_ang": 1.633, "bond_order": 0.71, "charge": -1.02, "hydrogen_bonds_accepted": 0}, {"atoms": "Si2–O1", "group": "OH", "length_ang": 1.656, "bond_order": 0.71, "charge": -0.88, "hydrogen_bonds_accepted": 1, "angle_from_the_leaving_atom": 117}, {"atoms": "Si2–O3", "group": "OH", "length_ang": 1.647, "bond_order": 0.75, "charge": -0.91, "hydrogen_bonds_accepted": 0, "angle_from_the_leaving_atom": 119}, {"atoms": "Si2–O4", "group": "OH", "length_ang": 1.69, "bond_order": 0.61, "charge": -0.85, "hydrogen_bonds_accepted": 1, "angle_from_the_leaving_atom": 97}, {"atoms": "Si2–F7", "group": "F", "length_ang": 2.193, "bond_order": 0.21, "charge": -0.63, "hydrogen_bonds_accepted": 1, "angle_from_the_leaving_atom": 83}], "other_changing_bonds": [{"atoms": "O4–H15", "length_ang": 1.363, "bond_order": 0.28}, {"atoms": "F9–H15", "length_ang": 1.033, "bond_order": 0.53}]}, {"point": "intermediate 1", "what": "an adduct", "molecules": "Si₂H₇O₄F + HF + F⁻ + 3 H₂O", "free_energy_at_25_C_kJ_per_mol": {"ωB97M-V": 23.3, "PBE0-D3(BJ)": 27.3, "r²SCAN-D4": 14.1, "LC-ωPBE-D3(BJ)": 29.5, "ωB97M-V in C-PCM": 30.3}, "energy_without_thermal_terms_by_ωB97M-V_kJ_per_mol": -57.2, "centre": "Si2", "centre's_charge": 1.92, "centre's_neighbours": [{"atoms": "Si2–O5", "group": "O(Si), which leaves", "length_ang": 1.655, "bond_order": 0.68, "charge": -1.03, "hydrogen_bonds_accepted": 0}, {"atoms": "Si2–O1", "group": "OH₂", "length_ang": 1.843, "bond_order": 0.43, "charge": -0.73, "hydrogen_bonds_accepted": 0, "angle_from_the_leaving_atom": 87}, {"atoms": "Si2–O3", "group": "OH", "length_ang": 1.67, "bond_order": 0.7, "charge": -0.89, "hydrogen_bonds_accepted": 1, "angle_from_the_leaving_atom": 121}, {"atoms": "Si2–O4", "group": "OH", "length_ang": 1.677, "bond_order": 0.69, "charge": -0.87, "hydrogen_bonds_accepted": 1, "angle_from_the_leaving_atom": 118}, {"atoms": "Si2–F7", "group": "F", "length_ang": 1.719, "bond_order": 0.5, "charge": -0.64, "hydrogen_bonds_accepted": 0, "angle_from_the_leaving_atom": 93}]}, {"point": "saddle 2", "what": "Between the two ends of its descents, H25 moves from O1 to O12.", "unstable_mode_per_cm": "548i", "that_mode_mostly_changes": ["O1–H25", "O12–H25"], "free_energy_at_25_C_kJ_per_mol": {"ωB97M-V": 33.2, "PBE0-D3(BJ)": 32.5, "r²SCAN-D4": 20.2, "LC-ωPBE-D3(BJ)": 37.7, "ωB97M-V in C-PCM": 37.8}, "energy_without_thermal_terms_by_ωB97M-V_kJ_per_mol": -43.0, "centre": "Si2", "centre's_charge": 1.92, "centre's_neighbours": [{"atoms": "Si2–O5", "group": "O(Si), which leaves", "length_ang": 1.663, "bond_order": 0.68, "charge": -1.03, "hydrogen_bonds_accepted": 0}, {"atoms": "Si2–O1", "group": "OH", "length_ang": 1.805, "bond_order": 0.48, "charge": -0.79, "hydrogen_bonds_accepted": 1, "angle_from_the_leaving_atom": 89}, {"atoms": "Si2–O3", "group": "OH", "length_ang": 1.677, "bond_order": 0.69, "charge": -0.88, "hydrogen_bonds_accepted": 1, "angle_from_the_leaving_atom": 122}, {"atoms": "Si2–O4", "group": "OH", "length_ang": 1.681, "bond_order": 0.68, "charge": -0.89, "hydrogen_bonds_accepted": 1, "angle_from_the_leaving_atom": 118}, {"atoms": "Si2–F7", "group": "F", "length_ang": 1.734, "bond_order": 0.48, "charge": -0.64, "hydrogen_bonds_accepted": 0, "angle_from_the_leaving_atom": 92}], "other_changing_bonds": [{"atoms": "O1–H25", "length_ang": 1.223, "bond_order": 0.41}, {"atoms": "O12–H25", "length_ang": 1.195, "bond_order": 0.43}]}, {"point": "intermediate 2", "what": "an adduct", "molecules": "Si₂H₆O₄F⁻ + 2 HF + 3 H₂O", "free_energy_at_25_C_kJ_per_mol": {"ωB97M-V": 28.8, "PBE0-D3(BJ)": 30.4, "r²SCAN-D4": 18.2, "LC-ωPBE-D3(BJ)": 35.3, "ωB97M-V in C-PCM": 32.7}, "energy_without_thermal_terms_by_ωB97M-V_kJ_per_mol": -54.0, "centre": "Si2", "centre's_charge": 1.91, "centre's_neighbours": [{"atoms": "Si2–O5", "group": "O(Si), which leaves", "length_ang": 1.749, "bond_order": 0.53, "charge": -1.01, "hydrogen_bonds_accepted": 1}, {"atoms": "Si2–O1", "group": "OH", "length_ang": 1.679, "bond_order": 0.7, "charge": -0.91, "hydrogen_bonds_accepted": 0, "angle_from_the_leaving_atom": 90}, {"atoms": "Si2–O3", "group": "OH", "length_ang": 1.687, "bond_order": 0.67, "charge": -0.89, "hydrogen_bonds_accepted": 1, "angle_from_the_leaving_atom": 91}, {"atoms": "Si2–O4", "group": "OH", "length_ang": 1.692, "bond_order": 0.66, "charge": -0.88, "hydrogen_bonds_accepted": 1, "angle_from_the_leaving_atom": 91}, {"atoms": "Si2–F7", "group": "F", "length_ang": 1.757, "bond_order": 0.47, "charge": -0.67, "hydrogen_bonds_accepted": 0, "angle_from_the_leaving_atom": 180}]}, {"point": "saddle 3", "what": "Between the two ends of its descents, H25 moves from O12 to O5.", "unstable_mode_per_cm": "407i", "that_mode_mostly_changes": ["O12–H25", "O5–H25"], "free_energy_at_25_C_kJ_per_mol": {"ωB97M-V": 38.1, "PBE0-D3(BJ)": 41.6, "r²SCAN-D4": 28.2, "LC-ωPBE-D3(BJ)": 44.3, "ωB97M-V in C-PCM": 44.3}, "energy_without_thermal_terms_by_ωB97M-V_kJ_per_mol": -37.3, "centre": "Si2", "centre's_charge": 1.92, "centre's_neighbours": [{"atoms": "Si2–O5", "group": "OH(Si), which leaves", "length_ang": 1.91, "bond_order": 0.39, "charge": -0.9, "hydrogen_bonds_accepted": 0}, {"atoms": "Si2–O1", "group": "OH", "length_ang": 1.664, "bond_order": 0.71, "charge": -0.9, "hydrogen_bonds_accepted": 0, "angle_from_the_leaving_atom": 85}, {"atoms": "Si2–O3", "group": "OH", "length_ang": 1.676, "bond_order": 0.69, "charge": -0.9, "hydrogen_bonds_accepted": 1, "angle_from_the_leaving_atom": 88}, {"atoms": "Si2–O4", "group": "OH", "length_ang": 1.663, "bond_order": 0.71, "charge": -0.9, "hydrogen_bonds_accepted": 1, "angle_from_the_leaving_atom": 90}, {"atoms": "Si2–F7", "group": "F", "length_ang": 1.688, "bond_order": 0.52, "charge": -0.65, "hydrogen_bonds_accepted": 0, "angle_from_the_leaving_atom": 179}], "other_changing_bonds": [{"atoms": "O5–H25", "length_ang": 1.153, "bond_order": 0.47}, {"atoms": "O12–H25", "length_ang": 1.278, "bond_order": 0.36}]}, {"point": "intermediate 3", "what": "an adduct", "molecules": "Si₂H₇O₄F + HF₂⁻ + 3 H₂O", "free_energy_at_25_C_kJ_per_mol": {"ωB97M-V": 37.2, "PBE0-D3(BJ)": 42.7, "r²SCAN-D4": 30.6, "LC-ωPBE-D3(BJ)": 44.9, "ωB97M-V in C-PCM": 41.1}, "energy_without_thermal_terms_by_ωB97M-V_kJ_per_mol": -41.6, "centre": "Si2", "centre's_charge": 1.92, "centre's_neighbours": [{"atoms": "Si2–O5", "group": "OH(Si), which leaves", "length_ang": 1.908, "bond_order": 0.38, "charge": -0.86, "hydrogen_bonds_accepted": 0}, {"atoms": "Si2–O1", "group": "OH", "length_ang": 1.663, "bond_order": 0.71, "charge": -0.9, "hydrogen_bonds_accepted": 0, "angle_from_the_leaving_atom": 84}, {"atoms": "Si2–O3", "group": "OH", "length_ang": 1.675, "bond_order": 0.69, "charge": -0.89, "hydrogen_bonds_accepted": 1, "angle_from_the_leaving_atom": 86}, {"atoms": "Si2–O4", "group": "OH", "length_ang": 1.657, "bond_order": 0.72, "charge": -0.91, "hydrogen_bonds_accepted": 1, "angle_from_the_leaving_atom": 90}, {"atoms": "Si2–F7", "group": "F", "length_ang": 1.697, "bond_order": 0.52, "charge": -0.64, "hydrogen_bonds_accepted": 0, "angle_from_the_leaving_atom": 177}]}, {"point": "saddle 4", "what": "Between the two ends of its descents, Si2–O5 breaks.", "unstable_mode_per_cm": "133i", "that_mode_mostly_changes": ["Si2–O5"], "free_energy_at_25_C_kJ_per_mol": {"ωB97M-V": 33.2, "PBE0-D3(BJ)": 43.0, "r²SCAN-D4": 28.4, "LC-ωPBE-D3(BJ)": 47.1, "ωB97M-V in C-PCM": 40.0}, "energy_without_thermal_terms_by_ωB97M-V_kJ_per_mol": -48.8, "note": "By ωB97M-V, with the thermal terms, it lies under a neighbouring minimum, and so is no barrier from that side.", "centre": "Si2", "centre's_charge": 1.95, "centre's_neighbours": [{"atoms": "Si2–O5", "group": "OH(Si), which leaves", "length_ang": 2.208, "bond_order": 0.23, "charge": -0.88, "hydrogen_bonds_accepted": 0}, {"atoms": "Si2–O1", "group": "OH", "length_ang": 1.647, "bond_order": 0.73, "charge": -0.9, "hydrogen_bonds_accepted": 0, "angle_from_the_leaving_atom": 80}, {"atoms": "Si2–O3", "group": "OH", "length_ang": 1.653, "bond_order": 0.72, "charge": -0.89, "hydrogen_bonds_accepted": 1, "angle_from_the_leaving_atom": 83}, {"atoms": "Si2–O4", "group": "OH", "length_ang": 1.638, "bond_order": 0.75, "charge": -0.9, "hydrogen_bonds_accepted": 1, "angle_from_the_leaving_atom": 85}, {"atoms": "Si2–F7", "group": "F", "length_ang": 1.649, "bond_order": 0.56, "charge": -0.62, "hydrogen_bonds_accepted": 0, "angle_from_the_leaving_atom": 178}]}, {"point": "the products' complex", "molecules": "SiH₃O₃F + SiH₄O + 2 F⁻ + H₃O⁺ + 2 H₂O", "free_energy_at_25_C_kJ_per_mol": {"ωB97M-V": 10.6, "PBE0-D3(BJ)": 5.2, "r²SCAN-D4": -5.7, "LC-ωPBE-D3(BJ)": 17.0, "ωB97M-V in C-PCM": 17.3}, "energy_without_thermal_terms_by_ωB97M-V_kJ_per_mol": -64.9, "centre": "Si2", "centre's_charge": 1.99, "centre's_neighbours": [{"atoms": "Si2–O5", "group": "OH(Si), which leaves", "length_ang": 3.728, "bond_order": 0, "charge": -0.89, "hydrogen_bonds_accepted": 2}, {"atoms": "Si2–O1", "group": "OH", "length_ang": 1.617, "bond_order": 0.79, "charge": -0.96, "hydrogen_bonds_accepted": 0}, {"atoms": "Si2–O3", "group": "OH", "length_ang": 1.618, "bond_order": 0.8, "charge": -0.95, "hydrogen_bonds_accepted": 0}, {"atoms": "Si2–O4", "group": "OH", "length_ang": 1.635, "bond_order": 0.74, "charge": -0.91, "hydrogen_bonds_accepted": 1}, {"atoms": "Si2–F8", "group": "F", "length_ang": 1.611, "bond_order": 0.61, "charge": -0.59, "hydrogen_bonds_accepted": 0}]}], "barrier": {"at_25_C_kJ_per_mol": {"ωB97M-V": 45.7, "PBE0-D3(BJ)": 54.1, "r²SCAN-D4": 49.6, "LC-ωPBE-D3(BJ)": 55.8, "ωB97M-V in C-PCM": 48.2}, "range_over_the_methods_kJ_per_mol": 10.1, "that_range_as_percent_of_ωB97M-V's_barrier": 22, "by_ωB97M-V_it_runs": "from the separate reactants to saddle 1", "its_parts_by_ωB97M-V_kJ_per_mol": {"energy_in_a_vacuum": -88.4, "the_continuum": 63.5, "zero_point_energy": 13.6, "thermal_enthalpy": -1.0, "minus_T_times_entropy": 58.1}, "the_same_rise_by_the_structures'_B3LYP-D4_kJ_per_mol": 56.9}, "rates": [{"celsius": 25, "barrier_by_ωB97M-V_kJ_per_mol": 45.7, "log10_of_the_rate_per_second_with_1_mol_per_L_of_etchant": {"ωB97M-V": 4.8, "PBE0-D3(BJ)": 3.3, "r²SCAN-D4": 4.1, "LC-ωPBE-D3(BJ)": 3.0, "ωB97M-V in C-PCM": 4.3}, "log10_of_the_dilute_rate_constant_from_the_separate_reactants_by_ωB97M-V_L_per_mol_s": 4.8}, {"celsius": 80, "barrier_by_ωB97M-V_kJ_per_mol": 56.6, "log10_of_the_rate_per_second_with_1_mol_per_L_of_etchant": {"ωB97M-V": 4.5, "PBE0-D3(BJ)": 3.3, "r²SCAN-D4": 4.6, "LC-ωPBE-D3(BJ)": 3.0, "ωB97M-V in C-PCM": 4.1}}], "another_path": {"mechanism": "associative: the centre takes a new group, and the bond breaks afterwards", "points": ["the reactants' complex", {"point": "saddle 5", "what": "Between the two ends of its descents, Si2–F9 forms.", "unstable_mode_per_cm": "154i", "that_mode_mostly_changes": ["Si2–F9"], "free_energy_at_25_C_kJ_per_mol": {"ωB97M-V": 48.8, "PBE0-D3(BJ)": 52.2, "r²SCAN-D4": 40.0, "LC-ωPBE-D3(BJ)": 56.1, "ωB97M-V in C-PCM": 59.5}, "energy_without_thermal_terms_by_ωB97M-V_kJ_per_mol": -31.5, "centre": "Si2", "centre's_charge": 1.9, "centre's_neighbours": [{"atoms": "Si2–O5", "group": "O(Si), which leaves", "length_ang": 1.664, "bond_order": 0.64, "charge": -1.03, "hydrogen_bonds_accepted": 0}, {"atoms": "Si2–O1", "group": "OH", "length_ang": 1.664, "bond_order": 0.7, "charge": -0.89, "hydrogen_bonds_accepted": 1, "angle_from_the_leaving_atom": 98}, {"atoms": "Si2–O3", "group": "OH", "length_ang": 1.649, "bond_order": 0.74, "charge": -0.91, "hydrogen_bonds_accepted": 0, "angle_from_the_leaving_atom": 99}, {"atoms": "Si2–O4", "group": "OH", "length_ang": 1.663, "bond_order": 0.7, "charge": -0.88, "hydrogen_bonds_accepted": 1, "angle_from_the_leaving_atom": 97}, {"atoms": "Si2–F9", "group": "F", "length_ang": 2.166, "bond_order": 0.23, "charge": -0.67, "hydrogen_bonds_accepted": 1, "angle_from_the_leaving_atom": 178}]}, "intermediate 2", "saddle 3", "intermediate 3", "saddle 4", "the products' complex"], "barrier_at_25_C_kJ_per_mol": {"ωB97M-V": 48.8, "PBE0-D3(BJ)": 52.2, "r²SCAN-D4": 44.5, "LC-ωPBE-D3(BJ)": 56.1, "ωB97M-V in C-PCM": 59.5}}, "net_reaction": {"about": "That bond's reaction with the neutral reagent, between separate molecules in the continuum with no explicit water, each at 1 mol/L but for water, which is pure. Against eight measured equilibria, ωB97M-V's net reactions are 28 kJ/mol (109%) too favourable for the four in which HF replaces a borate's OH, and 6 (47%) off on average for the rest. Against the NBS tables (Wagman et al., J. Phys. Chem. Ref. Data 11, Suppl. 2, 1982), ωB97M-V in SMD hydrates a lone HF 14 kJ/mol (43%) too weakly, and a water 4 kJ/mol (16%) too strongly, which by itself makes the side with HF too high.", "smiles": "F + O[Si](O)(O)O[SiH3] >> O[SiH3] + O[Si](O)(O)F", "free_energy_at_25_C_kJ_per_mol": {"ωB97M-V": -29.5, "PBE0-D3(BJ)": -27.8, "r²SCAN-D4": -32.4, "LC-ωPBE-D3(BJ)": -26.5, "CCSD(T)": -28.0, "ωB97M-V in C-PCM": -26.4}, "energy_without_thermal_terms_by_ωB97M-V_kJ_per_mol": -22.8}, "starts_in_the_search": 9563, "series": ["Si–OSiH₃, with OH or F on the centre, in which what changes is the number of F groups on the centre", "Si–OSiH₃, with OH or OSiH₃ on the centre, in which what changes is the number of OSiH₃ groups on the centre", "Si(OH)₂–OSiH₃, with OH or O⁻ on the centre, in which what changes is the number of O⁻ groups on the centre", "Si(OH)₃ bound to another Si through O, in which what changes is the group that leaves", "Si–OSiH₃, with OH or CH₃ on the centre, in which what changes is the number of CH₃ groups on the centre", "Si–OSiH₃, with OH or H on the centre, in which what changes is the number of H groups on the centre", "Si–OSiH₃, with OH or NH₂ on the centre, in which what changes is the number of NH₂ groups on the centre", "Si(OH)₃ bound to SiH₃ through a bridge, in which what changes is the bridge", "Si(OH)₃–OSiH₃ with each etchant"], "structures_ang": {"the separate cluster": ["O -1.291 1.929 0.038", "Si -0.788 0.436 0.470", "O 0.247 0.451 1.739", "O -2.203 -0.311 0.795", "O 0.019 -0.307 -0.720", "Si 1.414 -0.958 -1.309", "H -0.630 2.605 -0.171", "H -0.037 0.858 2.571", "H -2.192 -1.245 1.052", "H 2.207 0.100 -1.977", "H 2.203 -1.549 -0.201", "H 1.050 -2.008 -2.287"], "the reactants' complex": ["O 1.526 0.759 0.952", "Si 1.299 0.079 -0.511", "O 1.414 -1.546 -0.489", "O -0.160 0.546 -1.121", "O 2.472 0.654 -1.475", "Si 2.861 1.475 -2.847", "F -2.504 -1.927 0.610", "F -1.994 -1.325 -1.560", "F 0.116 -0.288 2.874", "O -0.004 -2.627 1.519", "O -1.844 2.068 0.392", "O -2.111 0.119 2.077", "H 1.004 0.395 1.720", "H 0.909 -2.023 0.228", "H -0.809 -0.156 -1.371", "H 4.208 1.035 -3.278", "H 1.873 1.188 -3.915", "H 2.879 2.931 -2.570", "H -2.244 -1.614 -0.573", "H -1.121 -0.049 2.469", "H 0.099 -1.873 2.145", "H -0.925 -2.527 1.196", "H -1.390 2.832 0.780", "H -1.181 1.640 -0.205", "H -2.327 -0.684 1.502", "H -2.043 0.919 1.448"], "saddle 1": ["O -0.988 -0.506 0.386", "Si -0.099 0.870 0.620", "O 0.193 1.358 2.165", "O 1.432 0.244 0.271", "O -0.142 1.990 -0.567", "Si -1.149 3.173 -1.122", "F -2.068 1.702 1.108", "F -4.343 1.251 0.672", "F 2.161 -0.223 -1.963", "O 1.427 -2.862 -2.251", "O 2.211 -1.912 1.644", "O 0.173 -3.041 0.235", "H -1.936 -0.425 0.568", "H -0.592 1.731 2.595", "H 1.845 -0.003 -1.005", "H -1.376 4.224 -0.104", "H -2.441 2.621 -1.590", "H -0.452 3.783 -2.281", "H 2.234 -3.398 -2.293", "H -3.372 1.441 0.849", "H 1.760 -0.499 0.851", "H 1.744 -1.935 -2.212", "H 2.005 -1.891 2.591", "H 1.492 -2.458 1.230", "H -0.318 -2.191 0.262", "H 0.598 -3.045 -0.655"], "intermediate 1": ["O 0.323 -1.002 0.017", "Si 0.068 0.375 -1.182", "O -0.468 -0.779 -2.263", "O -0.997 1.085 -0.099", "O 1.681 0.709 -1.026", "Si 2.723 1.844 -1.604", "F -0.171 1.640 -2.321", "F -0.369 0.197 3.770", "F -1.557 -2.303 0.991", "O -2.612 -2.488 -1.450", "O -2.020 -0.069 2.105", "O 1.710 -0.368 2.159", "H -0.465 -1.561 0.372", "H -0.725 -0.409 -3.121", "H -1.390 1.913 -0.413", "H 2.285 3.213 -1.234", "H 2.851 1.753 -3.079", "H 4.044 1.576 -0.987", "H 1.018 -0.113 2.815", "H -1.934 -1.012 1.755", "H -1.922 -1.930 -1.861", "H -2.329 -2.498 -0.504", "H -1.699 0.468 1.332", "H -1.152 0.074 3.009", "H 0.884 -0.755 0.818", "H 2.224 0.440 2.003"], "saddle 2": ["O 0.255 -1.642 -0.346", "Si -0.320 -0.201 -1.267", "O 1.139 0.528 -0.878", "O -1.641 -0.059 -0.238", "O -0.483 -1.151 -2.623", "Si -1.010 -0.889 -4.161", "F -0.815 1.212 -2.142", "F -0.510 2.273 3.347", "F 1.730 2.496 2.963", "O 2.563 0.410 1.521", "O -1.380 -0.116 2.542", "O 0.801 -1.479 2.002", "H -0.250 -2.451 -0.522", "H 1.210 1.432 -1.217", "H -2.232 0.672 -0.475", "H -0.961 -2.196 -4.861", "H -0.136 0.071 -4.878", "H -2.406 -0.389 -4.180", "H -0.005 -0.988 2.359", "H 0.611 2.390 3.158", "H 2.286 1.206 2.036", "H 2.136 0.512 0.640", "H -1.553 -0.040 1.575", "H -1.094 0.785 2.829", "H 0.527 -1.596 0.845", "H 1.536 -0.790 1.971"], "intermediate 2": ["O -1.597 -0.868 -2.673", "Si -0.494 -0.010 -1.742", "O 1.148 -0.394 -1.761", "O -1.018 1.298 -0.805", "O -0.756 -1.100 -0.400", "Si -2.127 -1.904 0.021", "F -0.232 1.091 -3.085", "F 0.010 -0.144 3.258", "F 2.066 2.615 1.297", "O -0.211 1.991 1.649", "O 2.885 0.155 0.330", "O 1.056 -1.372 1.535", "H -1.749 -0.485 -3.548", "H 1.609 0.037 -2.497", "H -1.007 2.136 -1.291", "H -2.329 -3.132 -0.789", "H -3.334 -1.048 -0.099", "H -1.974 -2.310 1.441", "H 1.837 -0.837 1.217", "H 1.061 2.350 1.461", "H -0.548 1.656 0.772", "H -0.215 1.222 2.268", "H 2.312 0.032 -0.462", "H 2.687 1.062 0.645", "H 0.409 -1.308 0.775", "H 0.508 -0.731 2.483"], "saddle 3": ["O -1.289 -0.543 -2.631", "Si -0.196 0.274 -1.678", "O 1.438 -0.085 -1.784", "O -0.739 1.301 -0.490", "O -0.377 -1.198 -0.474", "Si -1.534 -2.406 -0.483", "F -0.003 1.558 -2.756", "F -0.513 -0.256 3.263", "F -2.006 0.557 1.735", "O 0.986 3.095 0.669", "O 2.728 0.941 0.593", "O 1.121 -1.061 1.434", "H -1.541 -0.085 -3.446", "H 1.677 -0.963 -1.453", "H -1.167 0.916 0.310", "H -1.324 -3.331 -1.618", "H -2.898 -1.838 -0.523", "H -1.341 -3.141 0.790", "H 1.758 -0.318 1.230", "H -1.300 0.166 2.492", "H 0.307 2.519 0.240", "H 0.609 3.326 1.531", "H 2.198 1.762 0.738", "H 2.518 0.707 -0.333", "H 0.328 -1.144 0.436", "H 0.564 -0.755 2.206"], "intermediate 3": ["O -1.246 -0.679 -2.551", "Si -0.179 0.203 -1.630", "O 1.450 -0.187 -1.603", "O -0.739 1.304 -0.526", "O -0.412 -1.207 -0.366", "Si -1.590 -2.412 -0.393", "F 0.042 1.398 -2.814", "F -0.797 -0.059 3.317", "F -2.132 0.684 1.620", "O 1.088 2.890 0.804", "O 2.754 0.664 0.761", "O 0.967 -1.148 1.701", "H -1.495 -0.279 -3.397", "H 1.961 0.312 -2.259", "H -1.231 0.981 0.269", "H -1.449 -3.089 0.917", "H -1.325 -3.377 -1.480", "H -2.939 -1.827 -0.511", "H 1.673 -0.476 1.513", "H -1.484 0.319 2.475", "H 1.375 3.631 0.248", "H 0.413 2.411 0.266", "H 2.272 1.520 0.851", "H 2.453 0.339 -0.114", "H 0.197 -1.174 0.515", "H 0.376 -0.743 2.387"], "saddle 4": ["O -1.209 -0.572 -2.704", "Si -0.185 0.404 -1.862", "O 1.419 0.002 -1.849", "O -0.802 1.311 -0.646", "O -0.339 -1.282 -0.445", "Si -1.546 -2.433 -0.405", "F -0.019 1.645 -2.936", "F -0.330 0.751 3.002", "F -2.080 0.464 1.545", "O 0.796 2.627 1.321", "O 2.880 0.998 0.447", "O 1.209 -0.941 1.595", "H -1.539 -0.217 -3.543", "H 1.616 -0.883 -1.506", "H -1.267 0.877 0.107", "H -1.346 -3.408 -1.499", "H -2.878 -1.803 -0.530", "H -1.443 -3.127 0.902", "H 1.904 -0.340 1.235", "H -1.278 0.595 2.262", "H 0.265 2.356 0.544", "H 0.449 2.046 2.033", "H 2.245 1.673 0.788", "H 2.532 0.789 -0.442", "H 0.254 -1.169 0.381", "H 0.691 -0.364 2.205"], "the products' complex": ["O -0.464 -2.923 -1.206", "Si -1.418 -1.622 -1.097", "O -2.233 -1.465 0.292", "O -0.593 -0.263 -1.481", "O -0.551 1.664 0.437", "Si -1.256 3.167 0.399", "F -1.030 -0.155 2.127", "F -2.529 -1.860 -2.239", "F 1.307 -3.044 0.615", "O 2.186 0.915 0.425", "O 1.307 -1.056 1.908", "O 2.123 -0.358 -2.022", "H 0.258 -3.012 -0.510", "H -1.802 -0.976 1.057", "H -0.618 0.507 -0.856", "H -0.876 3.952 1.599", "H -0.751 3.831 -0.823", "H -2.735 3.053 0.342", "H 1.141 -0.364 -1.966", "H 1.302 -1.987 1.303", "H 1.309 1.353 0.385", "H 2.288 0.512 -0.471", "H 0.348 -0.743 2.049", "H -0.771 1.018 1.185", "H 2.329 0.178 -2.802", "H 1.731 -0.324 1.349"], "saddle 5": ["O 1.435 -0.353 1.322", "Si 1.244 -1.270 -0.054", "O 1.767 -2.833 -0.018", "O 0.001 -0.903 -1.096", "O 2.472 -0.596 -0.951", "Si 3.466 0.702 -0.887", "F -3.497 1.271 -1.682", "F -3.812 -0.311 -0.030", "F -0.391 -2.095 1.104", "O -0.555 1.749 1.291", "O -0.798 1.761 -1.432", "O -2.034 -0.340 1.676", "H 0.933 -0.685 2.081", "H 1.159 -3.422 0.454", "H -0.852 -1.276 -0.829", "H 4.207 0.777 -2.169", "H 2.696 1.959 -0.700", "H 4.445 0.577 0.224", "H -3.650 0.546 -0.930", "H -2.782 -0.339 0.962", "H 0.301 1.282 1.359", "H -0.664 1.888 0.314", "H -0.455 0.840 -1.436", "H -1.760 1.656 -1.589", "H -1.498 0.527 1.557", "H -1.378 -1.112 1.457"]}, "run_times": ["search by a learned potential (OrbMol-v2) plus a model of solvation (26 atoms): 983 s on 32 vCPUs (Intel Xeon).", "convergence of saddles, with the descents to their ends, by B3LYP-D4 in C-PCM water, in PySCF, 5 runs (26 atoms): 515 to 656 s each on 8 vCPUs (AMD EPYC).", "relaxation of the lowest candidates by B3LYP-D4 in C-PCM water, in PySCF, 6 runs (26 atoms): 39 to 503 s each on 8 vCPUs (AMD EPYC, Intel Xeon).", "vibrations by B3LYP-D4 in C-PCM water, in PySCF, 10 runs (26 atoms): 681 to 1,108 s each on 16 vCPUs (AMD EPYC, Intel Xeon).", "search by a learned potential (OrbMol-v2) plus a model of solvation, 2 runs (12 to 14 atoms): 74 to 416 s each on 16 vCPUs (AMD EPYC).", "relaxation of the lowest candidates by B3LYP-D4 in C-PCM water, in PySCF, 5 runs (2 to 14 atoms): 12 to 195 s each on 4 vCPUs (AMD EPYC).", "vibrations by B3LYP-D4 in C-PCM water, in PySCF, 5 runs (2 to 14 atoms): 7 to 177 s each on 4 vCPUs (AMD EPYC).", "search by a learned potential (OrbMol-v2) plus a model of solvation, 3 runs (2 to 8 atoms): 11 to 142 s each on 4 vCPUs (AMD EPYC).", "def2-TZVPD single points in PySCF, in four functionals in SMD water, and in ωB97M-V also in C-PCM and a vacuum, 15 runs (2 to 26 atoms): 11 to 1,063 s each on 4 vCPUs (AMD EPYC, Intel Xeon)."]}